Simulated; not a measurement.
{"formula": "K8At5Br3", "space_group": "R-3m", "property": "point defect", "of": {"defect": "Br on At's site", "site": ["At", "3b", 0, 0, 0.5]}, "method": {"name": "DD-RSH-CAM supercell at one k-point, with the atoms held where r²SCAN+rVV10 left them after a search in PBEsol, and corrected for its size", "program": "VASP 6.6.1, with our DFT code for the band gap and the permittivities, and pydefect 0.10.1 for the correction", "known_error": "This sort of defect wasn't checked systematically, but donors' levels deeper than 0.1 eV were 0.4 eV from measured ones on average, and anion vacancies' 0.2 eV."}, "notes": ["The exact exchange is cut off at 7.8 Å, the radius of a sphere of the supercell's volume, but the nearest images lie only 9.8 Å apart. A bond's or an ion's electrons spread over an Å or two, so they partly exchange with their own copies, which lowers the valence band, and can put a level in DD-RSH-CAM too high in the gap by perhaps 0.2 eV.", "An electron that might trap itself beside it wasn't sought.", "The remaining notes are on the crystal's structure and ground state.", "Nearly all the compounds of At from which the hull is built are copies of like elements' compounds, so a missing competing phase is likelier than usual.", "Spin–orbit coupling, left out unless a result names it, is strong in At. In our r²SCAN tests it raised four astatides' formation energies by 0.2 eV per At atom, lowered KAtF₄'s by as much, and narrowed the astatides' gaps by up to 0.9 eV.", "The gap in r²SCAN+rVV10 is typically 20 to 30% too narrow, by our tests.", "With spin–orbit coupling a gap in r²SCAN+rVV10 is usually too narrow, so it needn't be nearer the real one than the gap without."], "caution": "Some of these results are doubtful; see the notes after them.", "structure": {"cell": {"a": 9.811, "c": 24.129}, "sites": [["K", "6c", 0, 0, 0.2579], ["K", "18h", 0.1609, 0.8391, 0.5891], ["At", "3a", 0, 0, 0], ["At", "3b", 0, 0, 0.5], ["At", "9d", 0.5, 0, 0.5], ["Br", "9e", 0.5, 0, 0]], "relaxed_in": "r²SCAN+rVV10", "starting_structure": "a guess, made by putting other elements into another crystal's structure, with its cell estimated from like compounds, by learned potentials and a fit to DFT's volumes"}, "values": {"stable_charges": null, "transition_levels": null}, "ground_state": {"method": "r²SCAN+rVV10", "program": "our DFT code", "energy_above_hull_meV_per_atom": 15, "magnetic_order": "none"}, "notes_on_the_results": {"notes": ["Charges from +2 to −2 were calculated, in a supercell of 48 atoms whose images lie 9.8 Å apart. There, at one mean-value k-point, away from Γ, VASP relaxed 16 defect structures with PBEsol, and then, with r²SCAN+rVV10, the best at each charge that the defect held. A relaxation stops, often at its first step in the second functional, once it is predicted to gain under 4 meV more in the first or 8 meV in the second, and that gain is counted. One that runs out of steps may have up to 50 meV left. The size correction (after Kumagai and Oba) uses a static permittivity of 5.1. Of three sites it is on the one that is lowest at a charge of 0, by 0.02 and 0.19 eV in PBEsol. Its other charges were started only there, and on another site its levels may differ.", "VASP then ran DD-RSH-CAM on two of the defect's structures and on the perfect cell, with the atoms held. Those are the states that were stable in r²SCAN or might become so, and the hybrid hasn't tested any other charge. The valence-band top is the perfect cell's highest level, moved by r²SCAN's step from its k-point to the true top, and the gap of 5.6 eV is DD-RSH-CAM's by our DFT code. These values leave out spin–orbit coupling, which narrows the ground state's gap by 0.81 eV. DD-RSH-CAM's share of exact exchange falls from 100% at short range to 34% at long range, which is the inverse of the crystal's electronic permittivity, and is half way between at 0.4 Å.", "Its levels in DD-RSH-CAM aren't settled, since the exact exchange reaches too far for a supercell of this shape.", "Counting from the valence-band top, the study from r²SCAN+rVV10's energies, in HSE06's gap of 4.0 eV, has (+1/0) at 0.55 eV. That puts (+1/0) 3.47 eV below HSE06's conduction-band bottom. That study's energy at a charge of +1 isn't plain r²SCAN's, whose self-interaction tends to spread a carrier. The trapped hole's energy is taken from its orbital, as calculated in the same structure without that carrier. Not all of that study's levels are settled.", "These further numbers aren't settled. By DD-RSH-CAM's own states, at +1 and 0, (+1/0) lies 0.81 eV above the valence-band top."]}, "run_times": {"this_property": ["Our DFT code, r²SCAN DFPT permittivity and Born charges with their ground state (16 atoms, 16 k-points, 144-point k-mesh for the field's response in a reduced basis): 6.5 min on 16 vCPUs (Intel Xeon).", "Our DFT code, RPA@r²SCAN dielectric matrix at one q-point with its ground state (16 atoms, 1 k-point, 2,797 empty bands, 100 eV screening cutoff): 2.9 min on 16 vCPUs (Intel Xeon).", "Our DFT code, DD-RSH-CAM single point (16 atoms, 2×2×2 k-mesh): 91 s on 16 vCPUs (Intel Xeon).", "Our DFT code, r²SCAN single point, 2 runs (16 atoms): 23 s (16 k-points) and 52 s (4×4×4 k-mesh) on 4 vCPUs (Intel Xeon).", "Our DFT code, r²SCAN single point with band energies (16 atoms, 16 k-points, bands at 26 k-points): 18 s on 16 vCPUs (Intel Xeon).", "Our DFT code, r²SCAN single point with band energies, 2 runs (16 atoms): 22 s (16 k-points, bands at 3 k-points) and 43 s (3×3×3 k-mesh, bands at 4 k-points) on 4 vCPUs (Intel Xeon).", "Our DFT code, HSE06 single point (16 atoms, 2×2×2 k-mesh): 39 s on 16 vCPUs (AMD EPYC).", "Our DFT code, r²SCAN DFPT Γ-point phonons, permittivity and Born charges with their ground state (16 atoms, 16 k-points, 144-point k-mesh for the field's response in a reduced basis): 12 min on 16 vCPUs (Intel Xeon).", "pydefect, finite-size charge corrections, 17 runs: 2 to 4 s each on 4 vCPUs, summing to 40 s.", "Its runs, timed or not, include those on the perfect crystal, and the semilocal search for the defect's structures."]}}